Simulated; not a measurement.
{"formula": "MnNi5", "space_group": "P4/mmm", "property": "orbital make-up of the electronic states", "method": {"name": "r²SCAN, with Löwdin's projections of the states", "program": "our DFT code", "known_error": "In our tests on 61 crystals, our DFT code and VASP agreed within 0.05 eV on a centre and 1 point on a share nine times in ten, but another choice of orbitals often changes a share by 10 to 60% of itself, and typically moves a centre by 0.1 eV, or by 0.3 for an early metal's d and 0.7 for a metal's p."}, "notes": ["Our DFT code projects the states on free atoms' orbitals, made orthogonal by Löwdin's method, and our own script averages over energy, so counts and shares are approximate.", "A shell's centre is the mean energy of the middle 80% of its filled states, over all its element's atoms, and its marks are the means around their 10% and 90% points. Its count includes its share of the bonds, so a formally empty shell has one too.", "Energies are from the Fermi level, and states are counted down to −12 eV. A shell may have gaps between its marks, so its centre is a mean and needn't be a level. Weight in a distant band can pull a mark far out, and the centre too.", "Densities of states are of both spins, and are converged to about 5%, except beside narrow peaks and in dips. Those at the Fermi level are averaged over about 0.1 eV, so beside a steep edge they take in its tail.", "The rest of the states lies in shells that aren't named, such as most elements' outer s, or in no orbital, as between the atoms. Most metals' empty p shells aren't projected on, so their neighbours' counts and shares take in part of that weight.", "The remaining notes are on the crystal's structure and ground state.", "r²SCAN can give a metal moments that are too large, or that the real one lacks, and can choose the wrong order."], "caution": "The crystal's structure or ground state is in some doubt; see the notes after the results.", "structure": {"cell": {"a": 2.503, "c": 10.479}, "sites": [["Mn", "1a", 0, 0, 0], ["Ni", "1d", 0.5, 0.5, 0.5], ["Ni", "2g", 0, 0, 0.3379], ["Ni", "2h", 0.5, 0.5, 0.1746]], "relaxed_in": "r²SCAN", "starting_structure": "a calculated one from the Alexandria database"}, "values": {"filled_shells": {"Mn 3d": {"electrons_per_atom": 5.6, "centre_eV": -3.31, "lower_mark_eV": -4.9, "upper_mark_eV": -1.1}, "Ni 3d": {"electrons_per_atom": 8.8, "centre_eV": -2.25, "lower_mark_eV": -4.2, "upper_mark_eV": -0.7}}, "states_at_the_fermi_level_per_eV_per_atom": 0.98, "mean_states_per_eV_per_atom_in_ranges_from_the_fermi_level": {"−1.5 to 0 eV": 1.7, "−0.3 to 0 eV": 0.98, "0 to 0.3 eV": 1.01, "0 to 1.5 eV": 0.7}, "shares_at_the_fermi_level_percent": {"Ni 3d": 87, "Mn 3d": 5, "the rest": 8}, "states_at_the_fermi_level_per_eV_per_atom_of_its_element": {"Mn 3d": 0.3, "Ni 3d": 1.02}}, "ground_state": {"method": "r²SCAN", "program": "our DFT code", "energy_above_hull_meV_per_atom": 80, "magnetic_order": "ferrimagnetic", "kind_of_order_is_decided_in_this_method": false}, "notes_on_the_results": {"notes": ["Within 1.5 eV of the Fermi level the density of states, per eV and atom and averaged over about 0.1 eV, is highest (2.65) at the lower end of that range. Within 1.5 eV of the Fermi level it is lowest (0.40) at +0.75 eV.", "The remaining notes are on the crystal's structure and ground state.", "Another structure of this formula, one from Alexandria in space group Cmmm, lies 73 meV per atom below the crystal.", "The magnetic order is undecided, since the lowest states are too close to rank with confidence.", "In its magnetic order, a distortion shifts atoms by up to 0.04 Å, which is averaged out in the structure that is given."]}, "run_times": {"this_property": ["Our DFT code, r²SCAN single point with density of states (24 atoms, 10×10×10 k-mesh, 19×19×19 k-mesh for the density of states, spin-polarised): 16 min on 16 vCPUs (Intel Xeon)."]}}